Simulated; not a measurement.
{"formula": "Au2P2Se6", "space_group": "C2/m", "property": "optical response and colour of a metal", "method": {"name": "r²SCAN+rVV10", "program": "dft", "known_error": "In our tests on 21 metals, its reflectance near 633 nm missed the measured one by 4 percentage points in the median, but by 19 to 28 in copper, TiN and AuAl₂, and in an earlier test by 38 in VN."}, "notes": ["The spectrum is that of independent particles, without local fields or spin–orbit coupling. The free electrons' damping isn't calculated, but taken as 0.1 eV. The transitions between bands are smeared by 0.1 eV, and their lifetimes, which would smooth peaks and dips, are left out.", "A reflectance is a flat surface's at normal incidence, and the colour is that of its mirror reflection in daylight. They and ε are means over polarisations. The film is free-standing and has that mean ε, and the sunlight is AM1.5G. The sphere is far smaller than the wavelength, and a value for a range is a mean over photon energy. The dip is the lowest clear local minimum from 390 to 750 nm, and its place is only rough.", "r²SCAN+rVV10 puts the filled d bands of Au too high, so any transitions from them begin too low, in a true metal by some tenths of an eV. Local fields would change ε most for light polarised perpendicular to its layers."], "caution": "Some of these results are doubtful; see the notes after them.", "values": {"unscreened_plasma_energy_of_free_electrons_eV": null, "polarisation_of_plasmon_and_onset": "none, as they are those of the mean ε", "lowest_plasmon_eV": null, "interband_onset_eV": null, "reflectance_percent": {"450 nm": 27, "550 nm": 30, "633 nm": 26, "650 nm": 26}, "permittivity_at_633_nm": {"ε1": 7.5, "ε2": 4.4}, "dip_in_reflectance": {"wavelength_nm": 650, "reflectance_percent": 26}, "interband_ε2": {"0.5 eV": 30, "0.75 eV": 9.5, "1 eV": 3.9, "1.25 eV": 3.7, "1.5 eV": 4.9, "2 eV": 4.3, "3 eV": 5.3, "5 eV": 7.4}, "colour_CIELAB": {"L*": 60, "a*": -4, "b*": 2, "C*": 5}, "sunlight_absorbed_by_an_opaque_piece_percent": 68, "daylight_through_a_10_nm_film_percent": 54, "width_of_hyperbolic_range_eV": 0.52, "absorption_of_a_small_sphere_in_water_um2_per_um3": {"400 to 700 nm": 9.5, "700 to 1350 nm": 7.1}, "mean_interband_ε2_from_800_to_2500_nm": 8.1}, "structure": {"cell": {"a": 6.734, "b": 10.801, "c": 7.378, "beta": 112.92}, "sites": [["Au", "4g", 0, 0.1825, 0], ["P", "4i", 0.4624, 0, 0.8353], ["Se", "4i", 0.2286, 0, 0.215], ["Se", "8j", 0.2191, 0.3331, 0.2783]], "relaxed_in": "r²SCAN+rVV10", "starting_structure": "a calculated one from the Open Quantum Materials Database"}, "ground_state": {"method": "r²SCAN+rVV10", "program": "dft", "energy_above_hull_meV_per_atom": 25, "magnetic_order": "none"}, "notes_on_the_results": {"notes": ["In this method it is a semimetal, whose few free carriers depend on how the Fermi level is smeared. Their plasma energy comes out about 1.2 eV (2.0 along b, 0.7 at 3° from a and 0.6 nearly perpendicular to the ab plane), which is too rough to count as a value, and the plasmon gets none either.", "Up to 8 eV, the mean ε₂ of the transitions between bands has local peaks of 6.9 at 2.4 eV and 9.4 at 3.8 eV. It is already over 1 at 0.3 eV, the lowest energy that is looked at, so no onset is given.", "At 633 nm, by axis, ε is 3.8 + 4.3i along b, 8.0 + 3.1i at 11° from c and 11 + 5.8i at 34° from a. Depending on the polarisation, the reflectance runs from 21 to 32%, a contrast of 11 points.", "Between 0.5 and 5 eV, a small sphere of it in water absorbs with its most prominent peak at 1.20 eV, where its cross-section for each volume is 12 μm² per μm³ and ε is −3.8 + 3.9i for the polarisation that absorbs most. By 5 eV that cross-section has risen further, to 33. The sphere's plasmon needs ε₁ near −3.5 and a small ε₂.", "From 0.67 eV to 1.19 eV the crystal is hyperbolic: ε₁ is negative for one polarisation and positive for another, and in both larger in size than ε₂. The loss matters least at 1.04 eV, where ε is −12 + 5.6i along b and 13 + 3.3i at 35° from a. Its lower end is set by the negative ε₁, and just beyond it ε is −39 + 40i along b. Its upper end is set by the negative ε₁, and just beyond it ε is −3.8 + 3.9i along b."]}, "run_times": {"this_property": ["r²SCAN+rVV10 single point with independent-particle optics (10 atoms, 240 k-points, 69 empty bands): 16 min on 16 vCPUs (AMD EPYC)."]}}